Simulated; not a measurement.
{"formula": "SrAgSb", "space_group": "P-62m", "property": "orbital make-up of the electronic states", "method": {"name": "r²SCAN+rVV10, with Löwdin's projections of the states", "program": "our DFT code", "known_error": "In our tests on 61 crystals, our DFT code and VASP agreed within 0.05 eV on a centre and 1 point on a share nine times in ten, but another choice of orbitals often changes a share by 10 to 60% of itself, and typically moves a centre by 0.1 eV, or by 0.3 for an early metal's d and 0.7 for a metal's p."}, "notes": ["Our DFT code projects the states on free atoms' orbitals, made orthogonal by Löwdin's method, and our own script averages over energy, so counts and shares are approximate.", "A shell's centre is the mean energy of the middle 80% of its filled states, over all its element's atoms, and its marks are the means around their 10% and 90% points. Its count includes its share of the bonds, so a formally empty shell has one too.", "Energies are from the Fermi level, and states are counted down to −12 eV, or −17 for Sb 5s and Sb 5p. A shell may have gaps between its marks, so its centre is a mean and needn't be a level. Weight in a distant band can pull a mark far out, and the centre too.", "Densities of states are of both spins, and are converged to about 5%, except beside narrow peaks and in dips. Those at the Fermi level are averaged over about 0.1 eV, so beside a steep edge they take in its tail.", "The rest of the states lies in shells that aren't named, such as most elements' outer s, or in no orbital, as between the atoms. Most metals' empty p shells aren't projected on, so their neighbours' counts and shares take in part of that weight.", "The empty d shell of Sr is projected on for the shares, and not for the counts.", "The d shell of Sr is wide enough to take in part of the neighbours' states, so its weight at the Fermi level can be too high.", "These states are calculated without spin–orbit coupling, which would split Sb 5p.", "The remaining notes are on the crystal's structure and ground state.", "The ground state's two gaps alone don't show whether spin–orbit coupling has inverted the bands."], "caution": "The crystal's structure or ground state is in some doubt; see the notes after the results.", "structure": {"cell": {"a": 7.698, "c": 4.714}, "sites": [["Sr", "3f", 0.4228, 0, 0], ["Ag", "3g", 0.7582, 0, 0.5], ["Sb", "1a", 0, 0, 0], ["Sb", "2d", "1/3", "2/3", 0.5]], "relaxed_in": "r²SCAN+rVV10", "starting_structure": "a calculated one from the Open Quantum Materials Database"}, "values": {"filled_shells": {"Ag 4d": {"electrons_per_atom": 9.9, "centre_eV": -4.91, "lower_mark_eV": -5.4, "upper_mark_eV": -4.1}, "Sb 5s": {"electrons_per_atom": 1.7, "centre_eV": -9.55, "lower_mark_eV": -10.0, "upper_mark_eV": -6.5}, "Sb 5p": {"electrons_per_atom": 4.6, "centre_eV": -2.44, "lower_mark_eV": -5.0, "upper_mark_eV": -1.1}}, "states_at_the_fermi_level_per_eV_per_atom": 0.003, "mean_states_per_eV_per_atom_in_ranges_from_the_fermi_level": {"−1.5 to 0 eV": 0.28, "−0.3 to 0 eV": 0.007, "0 to 0.3 eV": 0.004, "0 to 1.5 eV": 0.24}, "shares_at_the_fermi_level_percent": {"Sb 5p": 59, "Sr 4d": 17, "Ag 4d": 11, "Sb 5s": 4, "the rest": 9}, "states_at_the_fermi_level_per_eV_per_atom_of_its_element": {"Sr 4d": 0.002, "Ag 4d": 0.001, "Sb 5s": 0.0, "Sb 5p": 0.006}}, "ground_state": {"method": "r²SCAN+rVV10", "program": "our DFT code", "energy_above_hull_meV_per_atom": 57, "magnetic_order": "none"}, "notes_on_the_results": {"notes": ["Within 1.5 eV of the Fermi level the density of states, per eV and atom and averaged over about 0.1 eV, is highest (0.82) at the upper end of that range. Within 1.5 eV of the Fermi level it is lowest (0.001) at +0.05 eV.", "The remaining notes are on the crystal's structure and ground state.", "The crystal lies 57 meV per atom above another structure of this formula, one built by analogy with a form of CaAgSb, in space group P6_3/mmc.", "The ground state's bands, in r²SCAN+rVV10, touch or overlap only slightly, and that functional can close a real gap."]}, "run_times": {"this_property": ["Our DFT code, r²SCAN+rVV10 single point with density of states, 2 runs (9 atoms, 150 k-points, 1,400-point k-mesh for the density of states): 21 to 27 s each on 16 vCPUs (AMD EPYC).", "Of these, the runs added for the analysis of the shells (methods run: r²SCAN+rVV10) used 7.2 vCPU-minutes.", "Of these, the runs added for the analysis of the Fermi level (methods run: r²SCAN+rVV10) used 5.6 vCPU-minutes.", "A calculation may also rest on runs that weren't added for it."]}}